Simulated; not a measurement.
{"formula": "Mg5Te4S", "space_group": "I-4m2", "property": "vacancy", "of": {"defect": "Mg vacancy", "site": ["Mg", "4e", 0, 0, 0.3932], "charge": 0}, "method": {"name": "r²SCAN+rVV10 supercell, relaxed in a fixed cell", "program": "dft", "known_error": "In 25 pure metals the vacancy's energy was 0.3 eV from the measured one on average and up to 1.1 eV off, and five vacancies other than O's in compounds with a gap were 0.2 to 1.1 eV too low; no alloy or metallic compound was checked, and of magnetic compounds only two oxides, whose O vacancies were 0.3 and 0.9 eV too high."}, "notes": ["It is in a supercell of 60 atoms that repeats every 10.0 Å.", "In the compound the chemical potential of Mg is at most its element's, and wherever it is lower, the vacancy costs less by as much.", "Only the neutral defect was calculated, though in a crystal with a gap a charged one may cost less.", "An element's sites are numbered in the order in which the structure lists them.", "The values leave out spin–orbit coupling.", "The remaining notes are on the crystal's structure and ground state.", "The gap in r²SCAN+rVV10 is typically 20 to 30% too narrow, by our tests.", "With spin–orbit coupling a gap in r²SCAN+rVV10 is usually too narrow, so it needn't be nearer the real one than the gap without."], "values": {"formation_energy_with_its_atom_put_in_its_element_eV": 4.22, "element_as": "hcp Mg (space group P6_3/mmc)", "change_of_net_moment_muB": 0.0}, "structure": {"cell": {"a": 4.467, "c": 30.93}, "sites": [["Mg", "2a", 0, 0, 0], ["Mg", "4e", 0, 0, 0.2126], ["Mg", "4e", 0, 0, 0.3932], ["Te", "4f", 0, 0.5, 0.0534], ["Te", "4f", 0, 0.5, 0.6599], ["S", "2c", 0, 0.5, 0.25]], "relaxed_in": "r²SCAN+rVV10", "starting_structure": "a calculated one, made by putting other elements into a structure from the Materials Project or the Crystallography Open Database and relaxing it with the learned potential PET-OMat"}, "ground_state": {"method": "r²SCAN+rVV10", "program": "dft", "energy_above_hull_meV_per_atom": 38, "magnetic_order": "none"}, "notes_on_the_results": {"notes": ["Of the sites that DFT relaxed, the cheapest is Mg3. With no atom moved, it would take 4.75 eV in a run without spin, and perhaps far less with spin.", "Relaxing moves the nearest atoms: 4 Te by 0.04 to 0.71 Å inwards. The distances that shorten by 0.4 Å or more, to under 3.6 Å, are 1 Te–Te from 4.47 to 2.81 Å, 2 Mg–Te from 5.26 to 2.96 Å, 2 Mg–Mg from 4.55 to 3.23 Å and 1 Mg–S from 4.96 to 2.90 Å. Further out, 2 Mg move by 0.9 to 2.7 Å.", "The crystal's gap in r²SCAN+rVV10 is 2.77 eV, and the vacancy leaves 2.0 empty states in it, about 1.9 eV above the valence band. Its filled levels lie up to about 0.1 eV above the valence band.", "A learned potential (PET-OMat) gave DFT its first guesses. It also pushed the atoms around this vacancy to look for other minima, and the lowest that it reached in that way led DFT to the form that counts. Such a search can miss a still lower one. Eight further starting structures for DFT had a new bond between two of the vacancy's anions. Those gave no clearly lower form. Also relaxed: Mg3 from its first guess, 0.18 eV higher (its largest move is Te's 0.36 Å); Mg1 from its first guess, 0.18 eV higher (its largest move is Te's 0.37 Å); Mg3 from a starting structure with bonded anions, 0.24 eV higher (its largest move is Te's 1.13 Å, its shortest new contact is Te–Te at 2.82 Å and its highest filled level lies about 0.6 eV above the valence band); Mg1 from a starting structure with bonded anions, 0.27 eV higher; Mg3 from a starting structure with bonded anions, 0.36 eV higher; Mg1 from a starting structure with bonded anions, 0.41 eV higher; Mg2 from its first guess, 0.42 eV higher; Mg3 from a starting structure with bonded anions, 0.43 eV higher; Mg2 from a starting structure with bonded anions, 0.85 eV higher; Mg2 from a starting structure with bonded anions, 2.27 eV higher."]}, "run_times": {"this_property": ["The learned potential PET-OMat, relaxations of a supercell with a vacancy (59 atoms, 3 defect positions): 40 s on 16 vCPUs (Intel Xeon).", "r²SCAN+rVV10 relaxation in a fixed cell, 18 runs (4 k-points): from 23 s (59 atoms, 5 steps) to 2.5 min (59 atoms, 13 steps) on 16 vCPUs, summing to 22 min.", "r²SCAN+rVV10 relaxation in a fixed cell, 3 runs (59 atoms, 4 k-points): from 5 s (5 steps) to 6 s (spin-polarised, 4 steps) on one H100 GPU, summing to 17 s.", "r²SCAN+rVV10 single point, 20 runs (59 atoms): from 31 s to 95 s (both of those: 4 k-points, spin-polarised) on 16 vCPUs, summing to 17 min.", "r²SCAN+rVV10 single point, 23 runs: from 5 s (10 atoms, 24 k-points) to 4.2 min (59 atoms, 4 k-points, spin-polarised) on 4 vCPUs, summing to 45 min.", "r²SCAN+rVV10 single point, 3 runs (59 atoms, 4 k-points, spin-polarised): 4 to 5 s each on one H100 GPU, summing to 14 s.", "Together these used 14 vCPU-hours and 31 s of an H100.", "Its runs, timed or not, include those on the perfect crystal, but not any shared ones behind its element's energy."]}}